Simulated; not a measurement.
{"material": "amorphous SiO₂/largely crystalline HfO₂ with an oxide layer of Eu, at 3.6×10¹⁴ cations/cm²", "family": "thinner and thicker dipole layers between amorphous silica and largely crystalline hafnia", "design": {"dopant": "Eu", "codopant": null, "share": 50, "cations": 4}, "added_cations_1e14_per_cm2": {"Eu": 3.63}, "method": "Learned potentials made this structure. NEP89 quenched the two films, and PET-MAD relaxed them, and then, with every mass set to 25 u, melted the middle of the stack at 5000 K, held it at 3200 K for 4.5 ps, cooled it to 1400 K in 9 ps and then to 100 K, and relaxed it. r²SCAN in VASP at 420 eV (PAW, Γ point, dipole correction) then relaxed it for up to 12 steps, towards 0.12 eV/Å. Atoms tagged 0 stayed where the potentials put them, and those tagged 2 moved as one body. A threshold shift is the vacuum step of a blank, which is the same stack with a layer of HfO₂, less this stack's. The learned potential is poor for open 4f shells, so it melted Y in place of Eu, and only the DFT relaxation tells the two apart. There Eu is trivalent, with its 4f electrons held in the core, so their levels are left out of the gap. Our DFT code has no PAW file of Eu, Gd or Yb with 4f in the core, so VASP calculated these cells. The undoped ones are our DFT code's. The blank's layer has as many cations as this one. What HSE06 adds to the blank is taken from a blank with eight. No cell was tested for whether bonds still join the silica to the hafnia.", "check_against_measurements": "At this dose the method failed its check. With La, Al and Y, mean shifts from the blank were 0.165 V off, where predicting no shift gives 0.166, though the three came out in the measured order. From the stack with no layer, which wasn't the check's zero, they were 0.05 V off. The measured values were interpolated or scaled from other doses, and the other elements and quantities are unchecked at this one. No measured shift was compared for Eu.", "limits": "There is no silicon channel, gate metal or fixed charge, and the layer was put at the interface by hand. The potentials have no explicit long-range electrostatics. PET-MAD's energies favour large dipoles more than r²SCAN's do, so it probably exaggerates differences between layers. The slab's free faces can set its gap. The melt's height is fixed by an assumed volume for each oxide, which the added thickness mostly repeats.", "note": "This is one small glass. Its step scatters from glass to glass by 0.6 to 1.2 V, depending on the layer, so only the mean of many is a prediction. A state's shares are of its weight inside VASP's PAW spheres, and another division would give other shares.", "zero_of_the_shifts": "The blank only adds HfO₂ to HfO₂, which should shift nothing, yet its vacuum step lies 0.21 ± 0.05 V from that of the stack with no layer, for an unknown cause. So the zero of these shifts is unsure by about that much, and those from the blank were mostly more negative than the measured ones.", "threshold_shift_of_all_cells_V": {"mean": -0.26, "standard_error": 0.078, "cells": 127, "mean_from_the_stack_with_no_layer": -0.049}, "r2SCAN": {"vacuum_step_hafnia_less_silica_eV": -0.262, "slab_gap_eV": 3.439, "highest_filled_state_shares": {"O": 0.94, "Si": 0.0, "Hf": 0.06, "Eu": 0.0}, "lowest_empty_state_shares": {"O": 0.19, "Si": 0.02, "Hf": 0.66, "Eu": 0.14}, "threshold_shift_V": -1.309, "largest_force_left_eV_per_angstrom": 0.556, "dopants": {"Eu": {"effective_coordination_number": 5.18, "oxygen_bond_angstrom": 2.315, "share_of_its_oxygens_on_Si": 0.37, "share_of_its_oxygens_on_Hf": 0.63}}, "Si_O_Si_bridges": 45, "oxygens_on_one_Si": 6, "O_O_bonds": 0}, "structure_from_the_learned_potentials": {"cell_angstrom": [10.5, 10.5, 28.0], "elements": "O O O O O Si Si O O O O O O O Si O O Si O O O Si Si Si Si O O Si O O O Si O Si O O O O O O O Si O O O Si O Si O O Si Si O O Si O Si O O Si Si O O O Si O Si O O Si O Si Hf Hf Hf Hf Hf O O O O Hf O O Hf O Hf Hf Hf O O O O Hf O Hf O O O O O O O O O O O O O O O Hf Hf O Hf O Hf O O O Hf O Hf O O O O Hf O Hf O Hf Hf Hf O O O O O O O O O Hf O Eu O Eu O Eu Eu O O O", "tags": "1110111100111110000111101000101100000110110110000100000100101100011000012121212121222121221112221112222122112112122122121111221111112122122122111111111111", "positions_angstrom": [[7.895, 7.853, 16.82], [1.983, 8.166, 10.974], [2.206, 4.671, 10.23], [6.349, 4.383, 5.946], [6.942, 8.941, 9.511], [4.036, 7.553, 12.932], [1.73, 3.75, 11.454], [4.645, 7.274, 11.442], [3.03, 7.819, 6.298], [0.044, 4.913, 8.677], [10.471, 0.368, 10.037], [8.154, 3.906, 12.483], [7.681, 10.0, 11.947], [5.872, 5.031, 11.58], [3.0, 10.397, 12.052], [4.617, 9.996, 6.467], [5.6, 1.878, 5.952], [1.66, 4.864, 8.733], [2.139, 3.711, 7.701], [2.648, 6.932, 13.459], [7.343, 7.377, 11.565], [5.664, 3.453, 11.261], [2.494, 8.966, 9.677], [7.954, 4.515, 6.21], [6.04, 6.561, 11.006], [3.749, 8.804, 8.647], [10.024, 2.492, 7.632], [2.183, 3.877, 6.08], [6.69, 2.838, 10.146], [4.959, 3.397, 8.026], [1.847, 9.119, 14.869], [9.409, 3.366, 11.708], [3.728, 3.622, 5.65], [8.817, 10.15, 6.346], [9.662, 0.844, 5.615], [1.021, 2.878, 5.484], [1.15, 9.013, 8.645], [5.399, 2.946, 12.816], [6.253, 6.434, 9.411], [2.187, 6.271, 8.138], [2.865, 3.745, 12.596], [3.832, 2.717, 13.365], [5.723, 0.973, 8.425], [9.383, 8.618, 10.259], [3.159, 10.355, 10.462], [6.803, 7.678, 8.497], [1.872, 5.429, 5.671], [10.202, 9.527, 9.129], [5.679, 7.827, 7.328], [3.547, 1.113, 13.056], [5.149, 3.364, 6.398], [10.038, 2.383, 6.004], [9.385, 9.998, 7.848], [8.171, 4.303, 7.826], [5.798, 0.552, 6.843], [4.393, 2.751, 10.436], [9.48, 3.697, 8.574], [8.848, 3.365, 5.464], [9.767, 1.793, 12.222], [4.233, 8.568, 7.133], [7.839, 8.828, 10.895], [9.27, 3.218, 10.096], [7.244, 10.468, 6.463], [8.555, 5.945, 5.694], [9.135, 7.288, 6.413], [5.436, 6.751, 17.191], [5.42, 2.373, 9.168], [8.223, 7.359, 7.772], [0.26, 7.228, 6.591], [1.817, 6.752, 6.626], [8.934, 8.699, 5.612], [0.467, 1.056, 11.372], [1.102, 1.201, 22.1], [2.924, 2.812, 16.812], [3.696, 2.952, 21.015], [0.25, 10.304, 15.604], [8.944, 6.451, 20.991], [4.102, 2.879, 18.556], [2.58, 4.7, 20.719], [3.741, 10.079, 18.954], [7.825, 4.702, 20.707], [6.231, 7.768, 15.612], [5.067, 2.956, 22.488], [7.509, 9.946, 22.525], [6.361, 1.2, 22.111], [1.246, 3.338, 17.656], [3.697, 6.453, 21.012], [9.273, 6.573, 15.994], [8.942, 9.951, 20.99], [2.253, 2.949, 22.536], [0.122, 6.861, 14.565], [0.596, 6.253, 17.164], [3.754, 9.252, 12.976], [6.362, 4.701, 22.108], [10.311, 2.951, 22.466], [1.106, 4.699, 22.102], [0.278, 4.235, 12.01], [4.189, 8.696, 16.079], [1.877, 1.052, 15.785], [5.106, 1.208, 20.529], [5.107, 8.202, 20.528], [7.51, 6.451, 22.522], [2.252, 6.452, 22.528], [9.224, 9.629, 18.826], [7.826, 8.201, 20.704], [10.354, 1.205, 20.51], [6.026, 9.485, 18.025], [2.176, 8.199, 17.8], [10.354, 8.205, 20.512], [7.568, 6.276, 14.871], [6.856, 9.685, 15.228], [6.363, 8.199, 22.106], [4.265, 8.246, 18.249], [7.51, 2.952, 22.524], [1.105, 8.202, 22.099], [3.779, 6.423, 18.99], [3.695, 9.954, 21.011], [5.066, 9.954, 22.483], [9.877, 9.845, 13.924], [2.251, 9.952, 22.532], [3.456, 10.339, 15.205], [7.071, 1.255, 17.826], [5.188, 0.903, 18.419], [3.802, 2.948, 14.905], [10.312, 6.452, 22.466], [5.066, 6.453, 22.488], [7.555, 2.555, 14.931], [4.89, 4.944, 18.088], [4.242, 1.019, 16.646], [0.222, 8.033, 18.471], [3.438, 4.807, 16.733], [10.344, 4.572, 18.326], [8.943, 2.952, 20.992], [7.986, 2.845, 16.942], [2.578, 1.204, 20.716], [10.354, 4.7, 20.514], [9.44, 6.476, 18.888], [2.581, 8.205, 20.718], [5.104, 4.706, 20.529], [6.402, 4.011, 17.127], [10.31, 9.957, 22.465], [7.825, 1.201, 20.713], [9.091, 0.799, 16.203], [7.95, 9.858, 17.332], [5.196, 7.139, 13.964], [7.999, 0.488, 13.902], [8.984, 3.155, 18.749], [2.194, 6.946, 15.854], [1.356, 0.007, 12.317], [0.81, 8.179, 12.971], [6.869, 4.378, 14.122], [1.528, 2.213, 10.977], [10.182, 8.727, 16.638], [9.166, 4.59, 16.559]]}, "structure_after_r2SCAN": {"cell_angstrom": [10.5, 10.5, 28.0], "elements": "O O O O O Si Si O O O O O O O Si O O Si O O O Si Si Si Si O O Si O O O Si O Si O O O O O O O Si O O O Si O Si O O Si Si O O Si O Si O O Si Si O O O Si O Si O O Si O Si Hf Hf Hf Hf Hf O O O O Hf O O Hf O Hf Hf Hf O O O O Hf O Hf O O O O O O O O O O O O O O O Hf Hf O Hf O Hf O O O Hf O Hf O O O O Hf O Hf O Hf Hf Hf O O O O O O O O O Hf O Eu O Eu O Eu Eu O O O", "tags": "1110111100111110000111101000101100000110110110000100000100101100011000012121212121222121221112221112222122112112122122121111221111112122122122111111111111", "positions_angstrom": [[8.062, 7.575, 16.704], [2.05, 8.119, 10.928], [2.137, 4.646, 10.258], [6.349, 4.383, 5.946], [6.942, 8.939, 9.493], [4.132, 7.455, 12.816], [1.689, 3.707, 11.486], [4.729, 7.252, 11.323], [3.03, 7.819, 6.298], [0.044, 4.913, 8.677], [10.48, 0.338, 10.052], [7.893, 3.573, 12.3], [7.704, 9.98, 11.852], [5.938, 4.99, 11.537], [3.05, 10.33, 12.016], [4.617, 9.996, 6.467], [5.6, 1.878, 5.952], [1.66, 4.864, 8.733], [2.139, 3.711, 7.701], [2.763, 6.77, 13.292], [7.412, 7.336, 11.52], [6.093, 3.385, 11.313], [2.5, 8.967, 9.651], [7.954, 4.515, 6.21], [6.12, 6.485, 10.97], [3.749, 8.804, 8.647], [10.024, 2.492, 7.632], [2.183, 3.877, 6.08], [6.89, 2.837, 9.965], [4.959, 3.397, 8.026], [1.977, 8.888, 14.788], [9.342, 3.235, 11.697], [3.728, 3.622, 5.65], [8.817, 10.15, 6.346], [9.662, 0.844, 5.615], [1.021, 2.878, 5.484], [1.15, 9.013, 8.645], [5.537, 2.82, 12.795], [6.323, 6.394, 9.371], [2.187, 6.271, 8.138], [2.86, 3.641, 12.605], [3.952, 2.628, 13.233], [5.723, 0.973, 8.425], [9.409, 8.57, 10.223], [3.16, 10.346, 10.424], [6.803, 7.678, 8.497], [1.872, 5.429, 5.671], [10.202, 9.527, 9.129], [5.679, 7.827, 7.328], [3.643, 1.021, 12.997], [5.149, 3.364, 6.398], [10.038, 2.383, 6.004], [9.385, 9.998, 7.848], [8.171, 4.303, 7.826], [5.798, 0.552, 6.843], [4.656, 2.725, 10.538], [9.48, 3.697, 8.574], [8.848, 3.365, 5.464], [9.791, 1.693, 12.229], [4.233, 8.568, 7.133], [7.868, 8.781, 10.844], [9.36, 3.162, 10.082], [7.244, 10.468, 6.463], [8.555, 5.945, 5.694], [9.135, 7.288, 6.413], [5.617, 6.444, 16.992], [5.497, 2.396, 9.171], [8.223, 7.359, 7.772], [0.26, 7.228, 6.591], [1.817, 6.752, 6.626], [8.934, 8.699, 5.612], [0.519, 1.002, 11.38], [1.348, 0.877, 21.903], [3.139, 2.554, 16.657], [3.942, 2.627, 20.818], [0.434, 10.083, 15.526], [9.191, 6.127, 20.795], [4.325, 2.588, 18.386], [2.826, 4.376, 20.523], [3.934, 9.775, 18.755], [8.071, 4.378, 20.51], [6.415, 7.55, 15.492], [5.313, 2.631, 22.292], [7.755, 9.621, 22.328], [6.607, 0.875, 21.914], [1.452, 3.096, 17.444], [3.943, 6.129, 20.816], [9.403, 6.272, 15.882], [9.189, 9.627, 20.794], [2.5, 2.625, 22.34], [0.233, 6.575, 14.454], [0.755, 5.969, 17.003], [3.838, 9.161, 12.912], [6.608, 4.377, 21.912], [10.558, 2.627, 22.27], [1.352, 4.374, 21.905], [0.204, 4.129, 12.076], [4.363, 8.46, 15.966], [2.069, 0.832, 15.66], [5.352, 0.883, 20.333], [5.353, 7.877, 20.332], [7.756, 6.127, 22.326], [2.498, 6.127, 22.332], [9.421, 9.321, 18.673], [8.072, 7.876, 20.508], [10.6, 0.88, 20.314], [6.21, 9.19, 17.844], [2.344, 7.898, 17.648], [10.6, 7.881, 20.315], [7.679, 6.036, 14.759], [7.086, 9.448, 15.17], [6.609, 7.874, 21.91], [4.449, 7.951, 18.081], [7.756, 2.628, 22.328], [1.352, 7.878, 21.903], [4.004, 6.121, 18.804], [3.941, 9.63, 20.815], [5.312, 9.63, 22.287], [10.025, 9.657, 13.864], [2.497, 9.628, 22.336], [3.598, 10.066, 15.085], [7.237, 0.98, 17.688], [5.358, 0.606, 18.23], [4.047, 2.871, 14.785], [10.559, 6.128, 22.27], [5.312, 6.129, 22.292], [7.801, 2.342, 14.839], [5.106, 4.656, 17.946], [4.464, 0.787, 16.431], [0.398, 7.738, 18.289], [3.649, 4.542, 16.623], [10.549, 4.291, 18.161], [9.189, 2.628, 20.795], [8.251, 2.494, 16.834], [2.824, 0.879, 20.52], [10.6, 4.375, 20.317], [9.616, 6.167, 18.705], [2.827, 7.881, 20.522], [5.35, 4.382, 20.332], [6.579, 3.715, 16.864], [10.556, 9.633, 22.269], [8.071, 0.876, 20.517], [9.308, 0.614, 16.177], [8.131, 9.576, 17.198], [5.297, 7.044, 13.846], [8.154, 0.343, 13.825], [9.231, 2.835, 18.594], [2.393, 6.621, 15.68], [1.418, -0.041, 12.309], [0.828, 7.97, 12.86], [6.674, 4.09, 14.453], [1.54, 2.178, 10.97], [10.318, 8.489, 16.49], [9.32, 4.303, 16.449]]}, "run_times": ["melt and quench of 2 cells with the learned potential PET-MAD, 64 runs (154 atoms): 1,886 to 5,614 s each on 4 vCPUs (AMD EPYC, Intel Xeon).", "r²SCAN relaxation in VASP, 127 runs (154 atoms): 874 to 3,984 s each on 16 vCPUs (AMD EPYC, Intel Xeon).", "HSE06 single point in VASP, 4 runs (154 atoms): 1,485 to 1,872 s each on 16 vCPUs (AMD EPYC, Intel Xeon)."]}